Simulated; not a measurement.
{"formula": "Zn3SeS2", "space_group": "Cc", "property": "point defect", "of": {"defect": "interstitial Se"}, "method": {"name": "HSE06 supercell at one k-point, with the atoms held where r²SCAN left them after a search in PBEsol, and corrected for its size", "program": "VASP 6.6.1, with our DFT code for the band gap and the permittivities, and pydefect 0.10.1 for the correction", "known_error": "This sort of defect wasn't checked systematically, but donors' levels deeper than 0.1 eV were 0.3 eV from measured ones on average, and anion vacancies' 0.5 eV."}, "notes": ["VASP then ran HSE06 on six of the defect's structures and on the perfect cell, with the atoms held. Those are the states that were stable in r²SCAN or might become so, and the hybrid hasn't tested any other charge. The valence-band top is the perfect cell's highest level, moved by r²SCAN's step from its k-point to the true top, and the gap of 3.0 eV is HSE06's by our DFT code.", "Each charge's spin was chosen at a k-point that splits degenerate levels, and in PBEsol unless another came close there, so a higher one may be the true one. Only its likeliest places were calculated, so a lower one may have been missed. Only the nearest neighbours are listed, so longer bonds may be left out.", "The remaining notes are on the crystal's structure and ground state.", "The gap in r²SCAN is typically 20 to 30% too narrow, by our tests."], "caution": "Some of these results are doubtful; see the notes after them.", "structure": {"cell": {"a": 6.712, "b": 11.63, "c": 6.71, "beta": 109.46}, "sites": [["Zn", "4a", 0, 0.0828, 0], ["Zn", "4a", 0.0152, 0.2437, 0.5009], ["Zn", "4a", 0.0183, 0.4102, 0.0132], ["Se", "4a", 0.386, 0.0848, 0.1288], ["S", "4a", 0.3857, 0.2524, 0.6301], ["S", "4a", 0.3865, 0.417, 0.1297]], "relaxed_in": "r²SCAN", "starting_structure": "a calculated one from the Alexandria database"}, "values": {"host_band_gap_eV": 2.98, "stable_charges": [2, 1, 0], "transition_levels": [{"charges": "+2/+1", "above_valence_band_eV": 0.37, "below_conduction_band_eV": 2.62}, {"charges": "+1/0", "above_valence_band_eV": 0.61, "below_conduction_band_eV": 2.37}]}, "ground_state": {"method": "r²SCAN", "program": "our DFT code", "energy_above_hull_meV_per_atom": 6, "magnetic_order": "none"}, "notes_on_the_results": {"notes": ["Charges from +2 to −2 were calculated, in a supercell of 48 atoms whose images lie 10.3 Å apart. There, at one mean-value k-point, away from Γ, VASP relaxed 23 defect structures with PBEsol, and then, with r²SCAN, the best at each charge that the defect held. A relaxation stops, often at its first step in the second functional, once it is predicted to gain under 4 meV more in the first or 8 meV in the second, and that gain is counted. One that runs out of steps may have up to 50 meV left. The size correction (after Kumagai and Oba) uses a static permittivity of 8.9.", "As the Fermi level rises through the gap, the defect's charge goes from +2 to +1, then 0. (+2/+1) lies 0.37 eV above the valence-band top and 2.62 eV below the conduction-band bottom. (+1/0) lies 0.61 eV above the valence-band top and 2.37 eV below the conduction-band bottom. No negative state was found to be stable in the gap (though the crossing (0/−2) lies only 0.08 eV inside the conduction band).", "Counting from the valence-band top, the study from r²SCAN's energies, in the same gap, has (+2/+1) at 0.27 eV; (+1/0) at 0.69 eV; (0/−2) at 2.97 eV.", "At a charge of 0, it has 1 S at 2.20 Å and 3 Zn at 2.40 to 2.50 Å, and one S atom has moved 1.4 Å away from it. At a charge of +1, with one unpaired electron and 65% of the atoms' spin on one S and one Se, it has 1 S at 2.14 Å and 2 Zn at 2.43 to 2.53 Å, and one S atom has moved 1.4 Å away from it. At a charge of +2, it has 1 S at 2.27 Å, 1 Zn at 2.39 Å and 1 Se at 2.41 Å, and one Zn atom has moved 1.4 Å away from it.", "HSE06 often makes so wide a gap too narrow, by a few tenths of an eV or, in the widest, by over 2 eV, so levels may lie further from one edge or both than is given, and one just inside the true gap may be missed."]}, "run_times": {"this_property": ["Our DFT code, r²SCAN single point (12 atoms, 36 k-points): 7 s on 4 vCPUs (Intel Xeon 6975P-C).", "Our DFT code, HSE06 single point with band energies (12 atoms, 36 k-points, bands at 1 k-point): 80 s on 16 vCPUs (AMD EPYC).", "Our DFT code, r²SCAN single point with band energies (12 atoms, 100 k-points, bands at 4 k-points): 27 s on 4 vCPUs (AMD EPYC).", "Our DFT code, r²SCAN DFPT Γ-point phonons, permittivity and Born charges with their ground state (12 atoms, 4×4×4 k-mesh, further k-points of its own for the field's response): 79 s on 16 vCPUs (AMD EPYC).", "pydefect, finite-size charge corrections, 30 runs: 1 to 3 s each on 4 vCPUs, summing to 61 s.", "Its runs, timed or not, include those on the perfect crystal, and the semilocal search for the defect's structures."]}}